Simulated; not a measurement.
{"formula": "SrRhSb", "space_group": "Pnma", "property": "Bader charges", "method": {"name": "r²SCAN, with Bader's analysis of the density", "program": "our DFT code", "known_error": "In our tests on over 100 crystals, our DFT code's and VASP's mean charges of an element differed by 0.01 e in the median, and by about 0.3 e at most, in perchlorates, where our DFT code's match a calculation with all the electrons."}, "notes": ["A Bader charge is not an oxidation state: in a salt it's usually smaller, and in an alloy it also counts how the atoms share the space.", "Our own script averages the atoms' charges, and gives any maximum of the density on a bond between two like atoms of a non-metal or metalloid to those atoms.", "Electrons between the atoms, as in an electride, count as an atom's unless the density has a maximum there.", "The values leave out spin–orbit coupling."], "values": {"mean_charges_e": {"Sr": 1.33, "Rh": -0.91, "Sb": -0.43}, "mean_basin_volumes_Å3": {"Sr": 18.5, "Rh": 24.5, "Sb": 28.0}}, "structure": {"cell": {"a": 7.731, "b": 4.737, "c": 7.752}, "sites": [["Sr", "4c", 0.0169, 0.25, 0.1881], ["Rh", "4c", 0.3207, 0.25, 0.9096], ["Sb", "4c", 0.179, 0.25, 0.588]], "relaxed_in": "r²SCAN", "starting_structure": "a calculated one from the Alexandria database"}, "ground_state": {"method": "r²SCAN", "program": "our DFT code", "energy_above_hull_meV_per_atom": 55, "magnetic_order": "none"}, "notes_on_the_results": {"notes": ["The remaining notes are on the crystal's structure and ground state.", "The crystal lies 55 meV per atom above another structure of this formula, one from Alexandria in space group P2_1/c."]}, "run_times": {"this_property": ["Our DFT code, r²SCAN single point with Bader charges (12 atoms, 320 k-points): 20 s on 16 vCPUs (Intel Xeon)."]}}